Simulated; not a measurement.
{"formula": "Ba(NO2)2·H2O", "space_group": "P6_5", "property": "band gap", "method": {"name": "HSE06, without phonons or spin–orbit coupling, but for the values that name the coupling", "program": "dft", "known_error": "In our tests on crystals other than halides to which it gave 4 to 6 eV, HSE06 missed 14 measured band gaps by 0.4 eV on average, nearly always too narrow, and 28 edges of absorption by as much, either way."}, "notes": ["The nitrite ion also absorbs light near 3.5 eV, by an excitation within the ion, which a band gap leaves out (in water at 354 nm: Holliman et al., 2017, Sci. Rep. 7, 11105).", "Coordinates of k are in the reciprocal axes of the conventional cell."], "values": {"band_gap_eV": 4.36, "gap_type": "direct", "valence_top_at": "Γ", "conduction_bottom_at": "Γ", "least_direct_gap_eV": 4.36, "band_gap_with_spin_orbit_eV": 4.35}, "structure": {"cell": {"a": 7.069, "c": 17.697}, "sites": [["Ba", "6a", 0.147, 0.5682, 0], ["N", "6a", 0.0319, 0.2431, 0.3538], ["N", "6a", 0.1141, 0.5644, 0.1744], ["H", "6a", 0.0275, 0.1705, 0.1194], ["H", "6a", 0.0438, 0.1418, 0.8955], ["O", "6a", 0.0087, 0.6122, 0.2196], ["O", "6a", 0.075, 0.8467, 0.4182], ["O", "6a", 0.1028, 0.4357, 0.3749], ["O", "6a", 0.103, 0.2396, 0.5542], ["O", "6a", 0.2935, 0.5929, 0.1993]], "relaxed_in": "r²SCAN", "starting_structure": "a measured one from the Crystallography Open Database"}, "ground_state": {"method": "r²SCAN", "program": "dft", "energy_above_hull_meV_per_atom": 103, "band_gap_eV": 2.85, "magnetic_order": "none"}, "notes_on_the_results": {"notes": ["The valence bands are as high at a point near k = (0.11, 0.17, 0.22), to within 0.01 eV.", "The gap with spin–orbit coupling is HSE06's, less the 0.01 eV that the coupling takes from the gap in r²SCAN on this structure."]}, "run_times": {"this_property": ["HSE06 single point with band energies (60 atoms, 32 k-points, bands at 3 k-points): 1.8 min on 32 vCPUs (AMD EPYC).", "r²SCAN+SOC single point with band energies (60 atoms, 32 k-points, with a search for the band edges over many further k-points): 3.0 min on 16 vCPUs (AMD EPYC).", "Together these used 1.7 vCPU-hours.", "Of these, the runs added for a study of the band edges with spin–orbit coupling (methods run: r²SCAN+SOC) used 47 vCPU-minutes.", "A calculation may also rest on runs that weren't added for it."]}}